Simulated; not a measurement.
{"material": "amorphous Ta₀.₉Zr₀.₁O₂.₄₅ on GaN", "family": "amorphous insulators on GaN and silicon carbide", "design": {"channel": "GaN", "host": "Ta", "guest": "Zr", "share": 0.1, "nitrogen": 0}, "what": "one cell of amorphous Ta₀.₉Zr₀.₁O₂.₄₅", "formula": "Ta26Zr3O71", "method": "Quenched from the melt with the learned potential PET-MAD, which also gave the vibrations, and relaxed with its cell in r²SCAN (our DFT code). The gap with vibrations is from one snapshot, so its difference from the gap at rest is noisy. A gap is at Γ. It passes over one filled level for every 20 anions, and up to as many empty ones that are spread over fewer than ten atoms. The optical permittivity is from r²SCAN in VASP.", "check_against_measurements": {"summary": "Barriers for holes were compared with 18 photoemission values from three groups, mostly of simple oxides on GaN. A change of insulator within one group's values was 0.63 eV off, against 1.03 eV for predicting no change, but among the metal oxides alone it was hardly better than predicting no change. Barriers for electrons failed the same check (1.6 eV off, no better than no change), and oxynitrides, the interface's own dipole and the other properties are unchecked.", "properties": {"barrier for holes": {"bar": "missed, with an error in a change of 0.63 eV, where 0.5 was allowed and predicting no change gives 1.03", "least_change_taken_as_resolved": "0.65 eV"}}, "failed": {"barrier for electrons": "an error in a change of 1.63 eV, against a bar of 0.50 and 1.60 for predicting no change"}}, "known_limit": "Against 12 measured cases on GaN and SiC, ten of this method's conduction edges were within about 0.8 eV, as often high as low. MgO's was about 3 eV too low, and that of an oxide of Al and Ti 1.5 eV too high. So a change in the barrier for electrons between insulators was no better than predicting none.", "caveats": ["By our own rule, a cell is partly crystallised if its cations' strongest Bragg peak is over half a perfect crystal's. Glassy ones have 0.15 to 0.4 of it, and some lie between.", "The hybrid's gaps of these glasses can miss those of real films by about 2 eV either way. Silica's is 9.9 eV against a measured 8.9 (Afanas'ev and Stesmans, 2000), and MgO's barriers on GaN are 2.3 eV for holes and 0.1 for electrons, against a measured 1.2 and 2.8 (Supardan and colleagues, 2019)."], "quench_ps": 14.1, "partly_crystallised": false, "density_g_cm3": 6.37, "optical_permittivity_zz": 3.881, "gap_ev": {"r2scan": 4.129, "hse06": 5.184, "dielectric_dependent_pbe0": 6.022, "dielectric_dependent_pbe0_with_vibrations": 5.76}, "cations": {"Ta": {"anions_around": 5.462, "median_bond_angstrom": 1.947}, "Zr": {"anions_around": 5.333, "median_bond_angstrom": 2.076}}, "largest_force_left_ev_angstrom": 0.033, "structure_from_learned_potential": {"lattice_angstrom": [[11.726, 0.0, 0.0], [0.0, 11.726, 0.0], [0.0, 0.0, 11.726]], "sites_fractional": [["O", 0.3439, 0.2376, 0.5036], ["O", 0.3793, 0.8394, 0.2088], ["O", 0.6765, 0.3422, 0.5645], ["Ta", 0.9342, 0.9584, 0.0579], ["Ta", 0.9296, 0.3774, 0.636], ["O", 0.6197, 0.4379, 0.2842], ["O", 0.9015, 0.2015, 0.9149], ["Ta", 0.8547, 0.3461, 0.9935], ["O", 0.4778, 0.5381, 0.9507], ["O", 0.7857, 0.4723, 0.9263], ["Ta", 0.1557, 0.3265, 0.863], ["O", 0.3131, 0.4373, 0.3755], ["O", 0.6638, 0.1523, 0.8311], ["Ta", 0.7108, 0.361, 0.4036], ["O", 0.431, 0.5609, 0.1755], ["O", 0.6885, 0.8872, 0.7515], ["O", 0.5015, 0.0747, 0.635], ["O", 0.3803, 0.2223, 0.2483], ["O", 0.4582, 0.7906, 0.9763], ["O", 0.5353, 0.9834, 0.3569], ["Ta", 0.3183, 0.8073, 0.0594], ["Ta", 0.1908, 0.2123, 0.5859], ["O", 0.4474, 0.8623, 0.743], ["O", 0.7961, 0.0108, 0.9998], ["O", 0.6366, 0.5788, 0.5955], ["O", 0.0299, 0.2035, 0.6234], ["O", 0.7245, 0.2608, 0.0275], ["O", 0.968, 0.8143, 0.3127], ["Ta", 0.9938, 0.2634, 0.3664], ["O", 0.4939, 0.4329, 0.4755], ["Zr", 0.6388, 0.1857, 0.6721], ["O", 0.0398, 0.2662, 0.2149], ["Ta", 0.3808, 0.9807, 0.6461], ["O", 0.2255, 0.3073, 0.7123], ["Ta", 0.0476, 0.7322, 0.1963], ["Ta", 0.3709, 0.2017, 0.0851], ["Ta", 0.4134, 0.3072, 0.3858], ["O", 0.2087, 0.5946, 0.5257], ["O", 0.2757, 0.6566, 0.0357], ["Ta", 0.7918, 0.928, 0.6333], ["O", 0.6455, 0.0866, 0.1565], ["O", 0.136, 0.2635, 0.4382], ["Zr", 0.6519, 0.095, 0.3175], ["Ta", 0.9482, 0.1541, 0.7714], ["Ta", 0.9219, 0.958, 0.3689], ["Ta", 0.0527, 0.4277, 0.1545], ["O", 0.7704, 0.9727, 0.3476], ["O", 0.057, 0.9998, 0.9668], ["O", 0.0577, 0.4397, 0.566], ["O", 0.6468, 0.6985, 0.8657], ["O", 0.8482, 0.5135, 0.6572], ["O", 0.0089, 0.3558, 0.7813], ["O", 0.7177, 0.0523, 0.5737], ["O", 0.6593, 0.5851, 0.0867], ["O", 0.7827, 0.2418, 0.3248], ["O", 0.0395, 0.365, 0.994], ["O", 0.5003, 0.1617, 0.0129], ["Ta", 0.2141, 0.0456, 0.9233], ["Ta", 0.6607, 0.1097, 0.9922], ["O", 0.236, 0.0631, 0.5982], ["O", 0.5838, 0.9693, 0.9404], ["Zr", 0.4589, 0.8353, 0.3563], ["O", 0.209, 0.4478, 0.1343], ["O", 0.4184, 0.675, 0.433], ["O", 0.9807, 0.1082, 0.3947], ["O", 0.4018, 0.3575, 0.0631], ["O", 0.2464, 0.2237, 0.9633], ["O", 0.5871, 0.7208, 0.2965], ["O", 0.8945, 0.0066, 0.7425], ["O", 0.4062, 0.5255, 0.6482], ["O", 0.3831, 0.8956, 0.5121], ["O", 0.9236, 0.9266, 0.5264], ["O", 0.3113, 0.0389, 0.7995], ["O", 0.9491, 0.6406, 0.4947], ["O", 0.9545, 0.0125, 0.2011], ["O", 0.9356, 0.8026, 0.0832], ["O", 0.1073, 0.1532, 0.8261], ["O", 0.765, 0.7764, 0.5646], ["Ta", 0.6357, 0.553, 0.9222], ["Ta", 0.5602, 0.8428, 0.8536], ["O", 0.8834, 0.3374, 0.477], ["O", 0.6163, 0.465, 0.7887], ["O", 0.1642, 0.8191, 0.145], ["O", 0.1226, 0.6538, 0.3211], ["Ta", 0.5781, 0.581, 0.2218], ["O", 0.7663, 0.522, 0.4161], ["Ta", 0.5467, 0.442, 0.6452], ["Ta", 0.3384, 0.5042, 0.0357], ["O", 0.2466, 0.4501, 0.9044], ["Ta", 0.0721, 0.5604, 0.4439], ["O", 0.244, 0.8843, 0.9404], ["O", 0.8807, 0.4008, 0.1373], ["O", 0.0173, 0.5857, 0.1323], ["O", 0.5723, 0.245, 0.3885], ["Ta", 0.3585, 0.5484, 0.4931], ["O", 0.295, 0.0534, 0.0688], ["O", 0.8305, 0.2454, 0.6951], ["O", 0.5068, 0.294, 0.688], ["Ta", 0.7825, 0.6163, 0.5459], ["O", 0.0299, 0.4448, 0.3298]]}, "structure_after_r2scan": {"lattice_angstrom": [[11.754, 0.059, 0.264], [0.059, 11.431, -0.406], [0.264, -0.406, 11.883]], "sites_fractional": [["O", 0.3694, 0.2278, 0.5187], ["O", 0.3647, 0.8498, 0.2078], ["O", 0.6549, 0.3239, 0.56], ["Ta", 0.9162, 0.9516, 0.0545], ["Ta", 0.9618, 0.3663, 0.6251], ["O", 0.607, 0.4907, 0.3036], ["O", 0.8941, 0.2021, 0.9046], ["Ta", 0.8484, 0.3414, 0.003], ["O", 0.4767, 0.5303, 0.9478], ["O", 0.7731, 0.4593, 0.9337], ["Ta", 0.1569, 0.316, 0.8689], ["O", 0.2913, 0.4556, 0.4021], ["O", 0.6639, 0.1712, 0.8443], ["Ta", 0.6692, 0.3894, 0.4093], ["O", 0.4145, 0.565, 0.172], ["O", 0.6956, 0.8661, 0.7603], ["O", 0.4981, 0.0788, 0.6605], ["O", 0.3339, 0.2296, 0.2454], ["O", 0.4398, 0.8078, 0.9717], ["O", 0.5087, 0.0234, 0.3448], ["Ta", 0.3009, 0.8249, 0.0607], ["Ta", 0.2173, 0.1948, 0.5899], ["O", 0.4608, 0.8393, 0.7337], ["O", 0.7914, 0.9954, 0.97], ["O", 0.6529, 0.5424, 0.5479], ["O", 0.0528, 0.1951, 0.6146], ["O", 0.725, 0.2548, 0.0499], ["O", 0.934, 0.8129, 0.3074], ["Ta", 0.0447, 0.2519, 0.3663], ["O", 0.4777, 0.4283, 0.4792], ["Zr", 0.6368, 0.1907, 0.6871], ["O", 0.0527, 0.2528, 0.2091], ["Ta", 0.3929, 0.965, 0.6559], ["O", 0.2427, 0.2852, 0.7226], ["Ta", 0.0367, 0.7361, 0.1994], ["Ta", 0.3597, 0.1968, 0.0886], ["Ta", 0.3787, 0.3058, 0.3889], ["O", 0.2281, 0.6395, 0.5246], ["O", 0.2715, 0.6633, 0.0371], ["Ta", 0.7952, 0.9151, 0.6432], ["O", 0.6709, 0.0549, 0.1472], ["O", 0.189, 0.2452, 0.4297], ["Zr", 0.6418, 0.1166, 0.2992], ["Ta", 0.9523, 0.1521, 0.7619], ["Ta", 0.9019, 0.9702, 0.3677], ["Ta", 0.0501, 0.4184, 0.1595], ["O", 0.7522, 0.0149, 0.3763], ["O", 0.0439, 0.0169, 0.9897], ["O", 0.0867, 0.4442, 0.564], ["O", 0.6496, 0.7134, 0.9089], ["O", 0.8614, 0.4991, 0.6451], ["O", 0.0226, 0.3479, 0.7766], ["O", 0.7106, 0.0381, 0.6057], ["O", 0.64, 0.5847, 0.095], ["O", 0.7458, 0.264, 0.3375], ["O", 0.0362, 0.3563, 0.9955], ["O", 0.5075, 0.1553, 0.063], ["Ta", 0.1999, 0.0312, 0.9222], ["Ta", 0.6616, 0.1032, 0.994], ["O", 0.2516, 0.0411, 0.5971], ["O", 0.5639, 0.9872, 0.9213], ["Zr", 0.4555, 0.8638, 0.3443], ["O", 0.2047, 0.4486, 0.1309], ["O", 0.4457, 0.6656, 0.391], ["O", 0.0115, 0.0922, 0.3773], ["O", 0.391, 0.3471, 0.0472], ["O", 0.2369, 0.209, 0.9669], ["O", 0.5888, 0.7705, 0.2693], ["O", 0.9047, 0.9966, 0.7391], ["O", 0.4255, 0.5671, 0.6449], ["O", 0.4053, 0.8816, 0.514], ["O", 0.9102, 0.9306, 0.5168], ["O", 0.3027, 0.0092, 0.7978], ["O", 0.9712, 0.6292, 0.4941], ["O", 0.9052, 0.0124, 0.1989], ["O", 0.9387, 0.7943, 0.0752], ["O", 0.105, 0.1372, 0.822], ["O", 0.776, 0.7559, 0.5672], ["Ta", 0.6329, 0.5571, 0.9313], ["Ta", 0.5572, 0.8396, 0.8554], ["O", 0.9292, 0.3077, 0.4733], ["O", 0.631, 0.5145, 0.7698], ["O", 0.1498, 0.8341, 0.1578], ["O", 0.1206, 0.6642, 0.3201], ["Ta", 0.5529, 0.6135, 0.2287], ["O", 0.8027, 0.4935, 0.4009], ["Ta", 0.5484, 0.4526, 0.6497], ["Ta", 0.3335, 0.5062, 0.0381], ["O", 0.2431, 0.4452, 0.9059], ["Ta", 0.1085, 0.5646, 0.4394], ["O", 0.2085, 0.8676, 0.9382], ["O", 0.8817, 0.3972, 0.1468], ["O", 0.0115, 0.5799, 0.1436], ["O", 0.5336, 0.2711, 0.3405], ["Ta", 0.3754, 0.5747, 0.4942], ["O", 0.298, 0.0322, 0.0538], ["O", 0.8438, 0.2426, 0.685], ["O", 0.51, 0.3179, 0.7197], ["Ta", 0.8097, 0.5954, 0.5331], ["O", 0.0625, 0.4347, 0.332]]}, "run_times": ["r²SCAN and HSE06 on the channel's crystal in our DFT code (4 atoms): 11 s on 16 vCPUs (Intel Xeon).", "melt, quench and vibrations of the glass with PET-MAD, 6 runs (100 atoms): 765 to 1,054 s each on 4 vCPUs (Intel Xeon).", "r²SCAN relaxation of the glass in our DFT code, 6 runs (100 atoms): 142 to 385 s each on 16 vCPUs (AMD EPYC, Intel Xeon).", "levels of the glass in our DFT code, once with HSE06 and twice with dielectric-dependent PBE0, 6 runs (100 atoms): 244 to 753 s each on 16 vCPUs (AMD EPYC, Intel Xeon).", "melt and quench of the insulator on the channel with PET-MAD, 10 runs (277 atoms): 1,345 to 6,900 s each on 16 vCPUs (AMD EPYC).", "r²SCAN relaxation of the stack in our DFT code, 10 runs (367 atoms): 355 to 1,098 s each on 16 vCPUs (AMD EPYC, Intel Xeon)."]}